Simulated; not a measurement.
{"formula": "Fe5Se4", "space_group": "I4/m", "property": "Bader charges", "method": {"name": "r²SCAN, with Bader's analysis of the density", "program": "our DFT code", "known_error": "In our tests on over 100 crystals, our DFT code's and VASP's mean charges of an element differed by 0.01 e in the median, and by about 0.3 e at most, in perchlorates, where our DFT code's match a calculation with all the electrons."}, "notes": ["Sites are numbered by element in the order of the structure's list, and are given only where an element's atoms differ by 0.05 e or more.", "A Bader charge is not an oxidation state: in a salt it's usually smaller, and in an alloy it also counts how the atoms share the space.", "Our own script averages the atoms' charges, and gives any maximum of the density on a bond between two like atoms of a non-metal or metalloid to those atoms.", "Electrons between the atoms, as in an electride, count as an atom's unless the density has a maximum there.", "The remaining notes are on the crystal's structure and ground state.", "r²SCAN can give a metal moments that are too large, or that the real one lacks, and can choose the wrong order.", "r²SCAN puts the magnetic metals Cr, Fe and Co too low in energy beside many of their compounds, so this crystal's energy above the hull may be too high."], "values": {"mean_charges_e": {"Fe": 0.62, "Se": -0.78}, "charges_of_unlike_sites_e": {"Fe1": 0.42, "Fe2": 0.67}, "mean_basin_volumes_Å3": {"Fe": 11.0, "Se": 24.6}}, "structure": {"cell": {"a": 8.866, "c": 3.903}, "sites": [["Fe", "2a", 0, 0, 0], ["Fe", "8h", 0.3335, 0.3971, 0], ["Se", "8h", 0.0678, 0.2725, 0]], "relaxed_in": "r²SCAN", "starting_structure": "a calculated one from the Alexandria database"}, "ground_state": {"method": "r²SCAN", "program": "our DFT code", "energy_above_hull_meV_per_atom": 100, "magnetic_order": "antiferromagnetic"}, "run_times": {"this_property": ["Our DFT code, r²SCAN single point with Bader charges (18 atoms, 324 k-points, spin-polarised): 1.7 min on 16 vCPUs (Intel Xeon)."]}}